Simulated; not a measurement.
{"formula": "La2AgAl3", "space_group": "Fmmm", "property": "relaxed structure and formation energy", "method": {"name": "r²SCAN", "program": "dft", "known_error": "On alloys and other crystals with few anions or none in our tests, it missed measured formation enthalpies by 0.05 eV per atom and volumes by 1.5% on average. Its competing phases and elements may have used any of our builds. Put on one zero, their energies agreed within 0.13 meV per atom in nine of ten, but about one magnetic run in fifty ended in another state."}, "notes": ["A learned potential took the relaxation's first steps, and DFT finished it. No distortion of lower symmetry was looked for, except any that an order of spins or orbitals brings, so the crystal may be unstable against one.", "The hull is built from a list of measured and predicted phases of these elements, in the same method. Most of those were relaxed by a learned potential and then loosely by DFT, which in a few left the potential's cell as it was.", "In our tests the cohesive energies of 22 transition metals missed by 0.4 eV per atom on average, and a compound carries its elements' errors in proportion.", "The states at the Fermi level are averaged over about 0.1 eV.", "A label such as La1 counts that element's sites, in the structure's order.", "The formation energy is relative to double hcp La, fcc Ag and fcc Al."], "values": {"formation_energy_eV_per_atom": -0.448, "energy_above_hull_meV_per_atom": 42, "cohesive_energy_eV_per_atom": 4.03, "band_gap_eV": 0.0, "states_at_fermi_level_per_eV_per_atom": 0.76, "unenhanced_sommerfeld_coefficient_mJ_per_K2_per_mol_of_atoms": 1.79, "density_g_per_cm3": 5.14, "volume_Å3_per_atom": 25.13, "magnetic_order": "none", "dimensions_of_bonding": 3, "is_polar": false, "nearest_neighbours_Å": {"Al–Al": 2.62, "Ag–Al": 2.7, "La–Ag": 3.33}, "neighbours": {"La1": "4 Ag at 3.35 Å and 8 Al (4 at 3.36 and 4 at 3.37 Å)", "La2": "2 Ag at 3.33 Å, 10 Al (4 at 3.34 and 6 at 3.37 Å) and 1 La at 3.89 Å", "Ag": "3 Al (1 at 2.70 and 2 at 2.73 Å) and 6 La (2 at 3.33 and 4 at 3.35 Å)", "Al1": "2 Al at 2.62 Å, 1 Ag at 2.70 Å and 6 La at 3.37 Å", "Al2": "2 Al at 2.62 and 2.67 Å, 1 Ag at 2.73 Å and 6 La (2 at 3.34, 2 at 3.36 and 2 at 3.37 Å)"}, "lowest_mixture_of_other_formulas": [{"formula": "LaAl2", "space_group": "Fd-3m", "share_of_atoms": 0.5, "formation_energy_eV_per_atom": -0.541, "structure_is_from": "the Materials Project"}, {"formula": "LaAgAl", "space_group": "Imm2", "share_of_atoms": 0.5, "formation_energy_eV_per_atom": -0.439, "structure_is_by_analogy": true}], "energy_above_that_mixture_meV_per_atom": 42}, "structure": {"cell": {"a": 8.094, "b": 9.276, "c": 16.066}, "sites": [["La", "8f", 0.25, 0.25, 0.25], ["La", "8g", 0.2403, 0, 0], ["Ag", "8i", 0, 0, 0.1682], ["Al", "8i", 0, 0, 0.336], ["Al", "16m", 0, 0.2449, 0.417]], "relaxed_in": "r²SCAN", "before_relaxation": {"source": "a calculated one from the Alexandria database", "space_group": "Fmmm", "cell": {"a": 7.914, "b": 9.333, "c": 16.187}, "sites": [["La", "8f", 0.25, 0.25, 0.25], ["La", "8g", 0.2399, 0, 0], ["Ag", "8i", 0, 0, 0.1685], ["Al", "8i", 0, 0, 0.3362], ["Al", "16m", 0, 0.2454, 0.4172]]}}, "notes_on_the_results": {"notes": ["Another structure of this formula, one built by analogy with a form of Sr₂AgAl₃, in space group Cm, lies 29 meV per atom below the crystal. That structure has a formation energy of −0.476 eV per atom and 24.0 Å³ per atom, and is listed with 6 atoms in its primitive cell. On its own mesh of k-points, that structure's gap is zero in r²SCAN.", "No lower state came from starting with parallel or opposed spins."]}, "run_times": {"relaxation_and_ground_state": ["The learned potential PET-MAD, first guess at the structure, which DFT may not use (12 atoms): 10 s on 4 vCPUs (Intel Xeon).", "r²SCAN single point, 7 runs (12 atoms): from 11 s (144 k-points, light settings) to 1.7 min (128 k-points, spin-polarised, light settings) on 4 vCPUs, summing to 4.6 min.", "r²SCAN single point, 5 runs: from 19 s (12 atoms, 288 k-points) to 4.2 min (24 atoms, 64 k-points, spin-polarised, light settings) on 16 vCPUs (Intel Xeon), summing to 7.2 min.", "r²SCAN relaxation, 2 runs (12 atoms): 12 s (128 k-points, 6 steps) and 23 s (288 k-points, 5 steps) on 16 vCPUs (Intel Xeon).", "r²SCAN single point with band energies (12 atoms, 189 k-points, bands at 137 k-points): 30 s on 16 vCPUs (Intel Xeon).", "Together these used 2.5 vCPU-hours."]}}